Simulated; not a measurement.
{"material": "amorphous As₂₄Se₇₆", "family": "selector and phase-change alloys", "design": {"base": "Se", "second": "As", "second_percent": 24, "third": null, "third_percent": 0, "fourth": null, "fourth_percent": 0}, "nominal_atomic_percent": {"As": 24.0, "Se": 76.0}, "method": "One cell of this glass, which learned potentials quenched from the melt and DFT then relaxed. One cell's values scatter about the glass's. The melts were cooled under a load, which was chosen to bring six trial glasses near their measured densities. So fast a quench leaves more disorder than a real glass has, and the composition may really crystallise or unmix. VASP then calculated the cells in r²SCAN+rVV10 at one k-point, without spin. A cell counts as relaxed if no force is over 0.15 eV/Å. A learned potential proposes how the ions follow a strain or a field, and directions in which it slides are pinned. That can leave one cell's modulus a fifth too high. The moduli are Voigt's averages, an upper bound. Neighbours are counted within 0.4 Å of the sum of their covalent radii but not across four-membered rings, and their means are over the atoms. The mean bond length averages each kind of bond's median. The formation energy is from the elements' crystals and molecules, whose runs had their own cutoff and k-meshes, with no correction. The electrons' responses are plain r²SCAN's. The spectrum is of independent electrons on a finer mesh, with the empty bands raised by HSE06's shift. Tauc's line is fitted where α is 100,000 to 400,000 per cm. The index is at 1550 nm, from that spectrum alone. The index leaves out the defects' absorption, below the Tauc gap or under 0.25 eV in r²SCAN. A nearly gapless cell's index can be a fifth from the others'.", "check_against_measurements": {"summary": "Against measurements on chalcogenide films and glasses, this method's mean error, and its root-mean-square error in a change, were: density 3% low and 4% (32 cases, and 1 with no value); Young's modulus 14% low and 20% (32 cases); index 7% high and 11% (18 cases); dielectric constant κ 4% high and 24% (8 cases, and 2 with no value); Tauc gap 22% low and 29% (27 cases). Over amorphous materials of all sorts, they were 1% high and 2% for 50 bond lengths, and 1% high and 13% for 53 coordination numbers. Between like materials the Tauc gap did no better than predicting no change. There were too few cases to judge dielectric constant κ. No formation energy or thermal conductivity was compared.", "properties": {"density": {"bar": "met", "least_change_taken_as_resolved": "10%"}, "Young's modulus": {"bar": "missed, with an error in a change of 20%, against a bar of 13% and 44% for predicting no change", "least_change_taken_as_resolved": "22%"}, "refractive index": {"bar": "missed, with an error in a change of 11%, against a bar of 3.5% and 22% for predicting no change", "least_change_taken_as_resolved": "13%"}, "mean bond length": {"bar": "missed, with an error in a change of 2.7% among films, against a bar of 2% and 22% for predicting no change", "least_change_taken_as_resolved": "4%"}, "mean coordination number": {"bar": "missed, with an error in a change of 13% (15% among films), against a bar of 10% and 69% for predicting no change", "least_change_taken_as_resolved": "17%"}}, "failed": {"Tauc gap, between like materials": "an error in a change of 29%, against a bar of 9% and 24% for predicting no change"}}, "atoms_in_the_cell": {"As": 24, "Se": 76}, "density_g_per_cm3": 4.336, "youngs_modulus_gpa": 13.617, "mean_coordination": 2.24, "mean_bond_length_angstrom": 2.408, "formation_energy_ev_per_atom": 0.014, "bulk_modulus_gpa": 11.262, "shear_modulus_gpa": 5.243, "failures": [], "structure_from_the_learned_potential": {"cubic_cell_side_angstrom": 14.388, "positions_angstrom": {"As": [[8.382, 1.793, 5.726], [2.136, 11.05, 7.16], [5.686, 11.055, 4.036], [5.237, 3.371, 4.382], [14.274, 10.006, 0.406], [13.705, 6.623, 1.786], [4.109, 6.218, 6.617], [3.734, 9.619, 1.892], [6.187, 10.107, 11.348], [6.335, 2.176, 14.052], [3.592, 4.737, 10.011], [2.333, 8.406, 4.459], [11.274, 12.675, 3.842], [3.362, 8.946, 12.873], [13.514, 3.379, 4.88], [13.759, 8.526, 8.522], [8.472, 12.891, 1.616], [8.953, 10.326, 4.119], [1.147, 2.093, 1.703], [1.254, 3.995, 6.701], [12.593, 3.416, 14.25], [9.115, 6.027, 12.729], [1.791, 9.935, 10.406], [2.763, 3.291, 13.14]], "Se": [[6.667, 4.997, 10.538], [12.317, 4.116, 10.809], [10.394, 3.024, 6.384], [7.593, 3.848, 4.757], [10.206, 11.12, 11.047], [1.449, 13.086, 11.501], [11.913, 11.526, 12.567], [4.43, 3.389, 0.494], [10.286, 2.685, 13.889], [9.565, 12.265, 7.731], [9.434, 6.937, 5.5], [4.708, 8.205, 11.009], [2.517, 12.733, 3.988], [4.384, 7.876, 0.406], [5.602, 14.279, 13.609], [5.005, 0.215, 2.692], [0.317, 13.86, 13.4], [9.267, 3.786, 1.276], [9.348, 8.512, 12.758], [9.471, 6.104, 0.701], [6.922, 8.983, 4.03], [13.984, 10.651, 9.643], [5.075, 14.152, 11.36], [11.2, 13.654, 13.406], [0.286, 8.053, 13.401], [3.085, 13.085, 6.231], [6.769, 5.737, 12.788], [5.213, 1.027, 4.885], [10.35, 13.135, 9.732], [6.941, 1.373, 1.858], [14.002, 9.242, 6.232], [4.318, 3.796, 6.577], [13.277, 4.685, 6.916], [11.429, 11.016, 7.031], [1.23, 4.165, 0.369], [1.644, 7.909, 9.105], [3.643, 9.392, 6.232], [2.849, 5.533, 12.133], [6.784, 8.529, 7.83], [13.052, 12.739, 6.832], [2.083, 10.997, 0.71], [7.072, 2.035, 7.751], [12.591, 7.114, 14.07], [2.159, 0.495, 0.166], [0.548, 1.762, 6.135], [7.666, 12.344, 4.617], [1.193, 4.495, 4.173], [13.413, 12.32, 2.649], [3.375, 11.358, 9.186], [7.345, 13.85, 10.483], [11.898, 14.285, 5.492], [13.292, 2.447, 12.152], [5.245, 3.099, 10.675], [6.488, 6.33, 6.997], [9.548, 10.727, 1.785], [0.504, 13.922, 3.55], [10.331, 3.099, 10.1], [0.745, 14.249, 9.553], [10.971, 1.762, 8.282], [1.596, 3.343, 9.588], [13.875, 8.919, 2.536], [11.945, 5.831, 3.204], [10.174, 14.361, 2.572], [3.967, 6.646, 4.224], [2.504, 1.246, 8.941], [7.997, 8.133, 9.788], [8.92, 13.388, 13.65], [5.416, 11.334, 1.614], [10.252, 6.241, 7.645], [11.124, 7.848, 4.233], [13.178, 1.634, 1.409], [4.436, 11.095, 12.724], [6.736, 14.13, 8.272], [7.346, 9.505, 13.405], [10.273, 8.108, 9.026], [0.504, 7.14, 5.481]]}}, "structure_relaxed_by_dft": {"cubic_cell_side_angstrom": 14.401, "positions_angstrom": {"As": [[8.306, 1.911, 5.819], [2.127, 11.043, 7.129], [5.761, 11.104, 3.998], [5.137, 3.369, 4.407], [14.329, 10.05, 0.438], [13.721, 6.73, 1.818], [4.107, 6.245, 6.604], [3.812, 9.643, 1.926], [6.152, 10.159, 11.281], [6.317, 2.015, 14.125], [3.462, 4.845, 10.095], [2.324, 8.37, 4.406], [11.354, 12.66, 3.711], [3.393, 8.91, 12.914], [13.522, 3.204, 4.931], [13.815, 8.449, 8.632], [8.516, 12.825, 1.56], [9.019, 10.222, 4.007], [1.157, 2.107, 1.739], [1.247, 4.007, 6.661], [12.569, 3.43, 14.321], [9.049, 6.033, 12.8], [1.856, 9.958, 10.423], [2.748, 3.343, 13.233]], "Se": [[6.637, 4.985, 10.594], [12.27, 3.98, 10.827], [10.437, 3.061, 6.367], [7.495, 3.931, 4.8], [10.343, 11.12, 10.958], [1.513, 13.13, 11.521], [11.969, 11.542, 12.563], [4.431, 3.241, 0.576], [10.286, 2.667, 14.029], [9.598, 12.288, 7.758], [9.369, 6.884, 5.447], [4.715, 8.21, 11.008], [2.547, 12.732, 3.948], [4.357, 7.834, 0.498], [5.524, 14.162, 13.643], [5.112, 0.105, 2.826], [0.377, 13.778, 13.475], [9.255, 3.846, 1.364], [9.355, 8.508, 12.715], [9.483, 6.14, 0.748], [6.941, 8.972, 3.974], [14.04, 10.616, 9.662], [5.136, 14.215, 11.361], [11.178, 13.671, 13.31], [0.316, 8.063, 13.495], [3.038, 13.1, 6.206], [6.695, 5.807, 12.824], [5.141, 1.052, 4.988], [10.475, 13.174, 9.718], [7.013, 1.305, 1.917], [13.912, 9.074, 6.281], [4.235, 3.804, 6.594], [13.231, 4.628, 6.86], [11.437, 11.033, 6.948], [1.27, 4.24, 0.486], [1.73, 7.931, 9.111], [3.645, 9.414, 6.162], [2.813, 5.625, 12.255], [6.645, 8.598, 7.893], [13.079, 12.722, 6.746], [2.162, 11.002, 0.71], [7.126, 2.206, 7.897], [12.607, 7.173, 14.091], [2.17, 0.551, 0.111], [0.579, 1.706, 6.255], [7.813, 12.267, 4.575], [1.176, 4.345, 4.164], [13.492, 12.472, 2.437], [3.395, 11.379, 9.134], [7.371, 13.851, 10.436], [11.945, 14.272, 5.37], [13.277, 2.398, 12.244], [5.121, 3.17, 10.725], [6.484, 6.384, 7.037], [9.669, 10.708, 1.674], [0.532, 13.943, 3.545], [10.318, 2.91, 10.079], [0.736, 14.344, 9.632], [10.998, 1.694, 8.187], [1.499, 3.423, 9.714], [13.771, 9.053, 2.573], [11.983, 5.904, 3.242], [10.218, 14.333, 2.467], [4.018, 6.645, 4.209], [2.518, 1.351, 9.134], [8.022, 8.171, 9.743], [8.912, 13.381, 13.602], [5.533, 11.35, 1.561], [10.299, 6.321, 7.559], [10.986, 7.912, 4.132], [13.206, 1.659, 1.459], [4.451, 11.081, 12.783], [6.665, 14.307, 8.281], [7.347, 9.536, 13.319], [10.217, 8.284, 8.81], [0.546, 7.082, 5.49]]}}, "run_times": ["melt and quench on a learned NEP in LAMMPS, and an anneal on PET-MAD-S 1.6, 6 runs (100 atoms): 1,213 to 1,330 s each on 4 vCPUs (AMD EPYC).", "r²SCAN+rVV10 relaxation in VASP, 6 runs (100 atoms): 303 to 1,283 s each on 16 vCPUs (AMD EPYC, Intel Xeon).", "r²SCAN response to a field in VASP, with no result, 2 runs: 147 to 191 s each on 16 vCPUs (AMD EPYC).", "r²SCAN+rVV10 elastic constants in VASP, 6 runs (100 atoms): 637 to 1,432 s each on 16 vCPUs (AMD EPYC, Intel Xeon).", "HSE06 levels in VASP, 4 runs (100 atoms): 144 to 265 s each on 16 vCPUs (AMD EPYC, Intel Xeon).", "r²SCAN optical spectrum in VASP, 4 runs (100 atoms): 386 to 836 s each on 16 vCPUs (AMD EPYC, Intel Xeon).", "r²SCAN response to a field in VASP, 2 runs (100 atoms): 2,040 to 2,509 s each on 16 vCPUs (AMD EPYC).", "r²SCAN+rVV10 force constants in VASP, 2 runs (100 atoms): 446 to 578 s each on 16 vCPUs (AMD EPYC, Intel Xeon)."]}